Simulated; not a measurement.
{"reaction": "[IrCl₂(H₂O)₄]²⁺ + e⁻ ⇌ [IrCl₂(H₂O)₄]⁺", "what": "Reduction of Ir(IV) with 2 × chloride, at a net charge of +2, to Ir(III), with no proton", "ligand": {"name": "chloride", "as_a_neutral_molecule": "HCl", "SMILES_without_its_movable_protons,_and_with_its_donors_numbered": "[Cl-:1]"}, "about": "An equilibrium in water at 25 °C and infinite dilution, of the sort that decides what wet etches, cleans and polishes dissolve and keep in solution. A complex here has one central atom, and is given in its lowest form found, with whatever number of bound waters that has. Ions and ligands are crossed to fill series, so many of these species would really precipitate, polymerise or react further, or form too slowly to be seen, and none of that is considered.", "series": ["Reduction of M(IV) with 2 × chloride, at a net charge of +2, to M(III), with no proton", "Reduction of Ir(IV) with 2 × L, at a net charge of +2, to Ir(III), with no proton", "Reduction of Ir(IV) with n × chloride, at a net charge of +4 − n, to Ir(III), with no proton", "Reduction of Ir(IV) with 2 × chloride, at a net charge of q, to Ir(III), with no proton"], "method": {"solvent": "There are two models of the water, both inside a continuum. The fuller one gives each solute 12 explicit outer waters, beyond any that are bound to its centre. The other has no outer waters. The continuum has no hydrogen bonds, and hydrates small or highly charged ions too weakly, so without outer waters a reaction that neutralises charge is often too favourable by many powers of ten.", "structures": "The learned potential OrbMol-v2, with a cheap continuum and corrections from DFT, searched the number of bound waters, the donors, the protons' places, the shape and the conformation. The lowest forms were then relaxed in B3LYP-D4 by PySCF, in C-PCM water with SMD's radii, with def2-SVP on H to F, def2-TZVP on heavier atoms (less the main groups' f functions), and diffuse functions on N, chalcogens and halogens. They were ranked by their free energy in ωB97M-V, the main method, less 8 kJ/mol for each bound water, which is our estimate of its gain from outer waters. The lowest was given outer waters, as were any close second and any likely form with one or two more bound waters, which may last only among outer ones. The lowest of those was then taken, by that method and the potential's vibrations, or by DFT's own where those were in doubt. It's used in every method. The model with no outer waters uses the form from which that cluster was begun, which needn't be its own lowest. Except under its clusters, a species is described below as it is with no outer waters.", "outer_waters": "The learned potential searched about 250 arrangements of the outer waters on that form, and B3LYP-D4 relaxed the whole of the likeliest cluster in which the solute keeps its protons and ligands. Its vibrations are from one-sided differences of DFT's forces, less the potential's estimate of their anharmonic error. A solute X has the chemical potential of X(H₂O)₁₂, less that of (H₂O)₁₂ at a twelfth of the liquid's concentration. One minimum so stands for the liquid's many arrangements. Bound waters may come off as it relaxes, which leaves more than 12 outer ones, and those further ones are subtracted at water's own chemical potential. The solute's conformation isn't searched again among the waters, so it may keep an inner hydrogen bond that they would really open. A free ligand, or an ion with only water's ligands, usually has the mean of two or three independent searches. Any CCSD(T) value with outer waters is ωB97M-V's, plus what CCSD(T) changes in the reaction without them, in which each proton is for this counted as H₃O⁺ less H₂O. There is none if a species has another form among the waters.", "free_energies": "All methods share the terms for nuclear motion: a rigid rotor with B3LYP-D4's unscaled harmonic vibrations, from differences of its forces, with Grimme's free-rotor entropy for modes under about 100 cm⁻¹. Small imaginary wavenumbers, which waters' nearly free turns often give, count as real. The terms include the spin's multiplicity and the symmetry number, which for a complex and its clusters is that of its donors on the nearest ideal polyhedron, halved if it's chiral and its ligand isn't. A linear complex has the whole molecule's, if that is larger. Other forms, conformers and orbital degeneracy aren't counted. Solutes are at 1 mol/L, and water is the pure liquid.", "energies": "Final energies are single points by PySCF, in the def2-TZVPD basis with density fitting, in SMD's continuum of water at 25 °C, with SMD18's radii for Br and I and at least 2 Å for each metal. Elements past Kr have def2's scalar-relativistic core potentials, and there is no other relativity, no spin–orbit coupling and no counterpoise correction. The second continuum is C-PCM, with 1.2 times the van der Waals radii (1.32 Å for H, and at least 2.4 Å for metals) and no surface tensions. The values in a vacuum are on the same structures. There most ions with two or more negative charges don't bind their last electrons, which only the basis holds in. Open shells are unrestricted. Several fillings of the centre's open shell were tried where its levels lie close.", "water": "With outer waters, a water molecule's chemical potential is the step from (H₂O)₁₂ to (H₂O)₁₃, by the means of about 16 searches of each. Without them, it's that of one molecule in the continuum, at 55.34 mol/L.", "protons": "With outer waters, the proton's chemical potential is calculated, as the step from (H₂O)₁₂ to H⁺(H₂O)₁₂. Without them it isn't calculated: its hydration free energy is −1112.5 kJ/mol, which Tissandier and colleagues derived from measurements (as given by Kelly, Cramer and Truhlar, J. Phys. Chem. B 111, 408).", "electrons": "The electron is at the standard hydrogen electrode, with H₂ gas at 1 bar calculated in the same method.", "properties": "Charges, spins and Wiberg's bond orders are of ωB97M-V's orbitals in SMD, in intrinsic atomic orbitals that are built on the free atoms' Hartree–Fock orbitals. The frontier levels are that calculation's too, where the lowest empty one is often a diffuse state, and the dipole is about the centre of mass.", "tests": "Of 464 species that were searched again with twice the starts, 13 came out over 14 kJ/mol lower with outer waters, which is 2.5 powers of ten in a constant, and 13 as much higher. The largest fall was 25 kJ/mol. Of 925 searches of outer waters on ions that had several, 1 ended over 25 kJ/mol above their middle one, or the lower of two. Such a stray is left out, but wouldn't be noticed in a complex with a ligand, which nearly always has only one. In 189 reactions with no outer waters, ωB97M-V/def2-QZVPPD was 2.9 kJ/mol from the main method on average (4.2% of their free energies' mean size). In 189 reactions with no outer waters, ωB97M-V by Psi4 was 0.9 kJ/mol from the main method on average (1.3% of their free energies' mean size).", "runs": "The runs below include those on rival forms, whose warnings needn't apply to the forms that are used."}, "results": [{"model": "with 12 outer waters", "equation": "[IrCl₂(H₂O)₄]²⁺ + e⁻ ⇌ [IrCl₂(H₂O)₄]⁺", "known_error": "Against 76 potentials that were measured, or follow from measured constants, ωB97M-V's values with 12 outer waters were 0.20 V off on average (34% of their mean size), with a mean error of +0.12. The other methods' average misses were: PBE0-D3(BJ) 0.19, r²SCAN-D4 0.31, CCSD(T) 0.08 (on 12). Between like-charged cases that differ only in the ion or the ligand, the 104 changes were off by 35% of their measured mean size, and 96% of the 83 of 0.2 V or more had the right sign. Within one oxidation state, the 46 changes were off by 14% of their measured mean size, and 100% of the 35 of 0.2 V or more had the right sign. The check of ωB97M-V, whose marks were 0.3 V, 50% and 85%, was passed. For the 13 with this case's charges, the mean error was +0.08, with a standard deviation of 0.17. For the 6 with this ligand, the mean error was +0.02, with a standard deviation of 0.19. Too few have this ion to give an error for those.", "scatter": "Independent searches of one solute's outer waters scatter by about 6 kJ/mol, which here is a standard deviation of about 0.08 in the value.", "standard potential against the hydrogen electrode, in V": {"ωB97M-V": 1.65, "PBE0-D3(BJ)": 1.36, "r²SCAN-D4": 1.04}, "agreement": "The 3 methods agree in sign, and span 0.61, or 37% of ωB97M-V's value. They share the structures and the model of the water, whose errors aren't in that spread."}, {"model": "with no outer waters", "equation": "[IrCl₂(H₂O)₄]²⁺ + e⁻ ⇌ [IrCl₂(H₂O)₄]⁺", "known_error": "Against 76 potentials that were measured, or follow from measured constants, ωB97M-V's values with no outer waters were 0.47 V off on average (83% of their mean size), with a mean error of +0.43. The other methods' average misses were: PBE0-D3(BJ) 0.36, r²SCAN-D4 0.27, LC-ωPBE-D3(BJ) 0.44, CCSD(T) 0.29 (on 12). Between like-charged cases that differ only in the ion or the ligand, the 104 changes were off by 29% of their measured mean size, and 99% of the 83 of 0.2 V or more had the right sign. Within one oxidation state, the 46 changes were off by 18% of their measured mean size, and 100% of the 35 of 0.2 V or more had the right sign. The check of ωB97M-V, whose marks were 0.3 V, 50% and 85%, was missed. For the 13 with this case's charges, the mean error was +0.54, with a standard deviation of 0.17. For the 6 with this ligand, the mean error was +0.51, with a standard deviation of 0.38. Too few have this ion to give an error for those.", "standard potential against the hydrogen electrode, in V": {"ωB97M-V": 2.47, "PBE0-D3(BJ)": 2.04, "r²SCAN-D4": 1.75, "LC-ωPBE-D3(BJ)": 2.23}, "agreement": "The 4 methods agree in sign, and span 0.72, or 29% of ωB97M-V's value. They share the structures and the model of the water, whose errors aren't in that spread.", "in_another_continuum": {"ωB97M-V in C-PCM": 2.97}}], "free_energy's_parts_kJ_per_mol, with H₂ as the reductant": {"ωB97M-V energy in a vacuum": 244.6, "ωB97M-V SMD solvation": 645.7, "the protons' cited hydration": -1112.5, "B3LYP-D4 nuclear motion, with spin and symmetry": -16.5, "total with no outer waters": -238.7, "ωB97M-V change to the model with outer waters": 79.7, "total with 12 outer waters": -159.0}, "species": [{"species": "[IrCl₂(H₂O)₄]²⁺", "spin": "doublet", "spins_tried": ["doublet"], "ωB97M-V_⟨S²⟩": 0.754, "coordination_number": 6, "shape": "octahedral", "opposite_each_other": ["Cl and H₂O", "Cl and H₂O", "H₂O and H₂O"], "bonds_to_the_centre": [{"donor": "Cl", "B3LYP-D4_lengths_Å": [2.263, 2.264], "ωB97M-V_bond_orders": [0.81, 0.81]}, {"donor": "H₂O", "B3LYP-D4_lengths_Å": [2.055, 2.058, 2.07, 2.074], "ωB97M-V_bond_orders": [0.41, 0.41, 0.34, 0.35]}], "ωB97M-V_charges_e": {"Ir": 1.5, "Cl, on average": -0.32, "H₂O, on average": 0.28}, "ωB97M-V_spin_on_the_centre": 0.71, "most_positive_proton": {"on": "O", "ωB97M-V_charge_e": 0.468, "B3LYP-D4_bond_length_Å": 0.976}, "ωB97M-V_levels_eV": {"highest filled": -10.976, "lowest empty": -3.871}, "ωB97M-V_dipole_D": 14.11, "ωB97M-V_SMD_solvation_energy_kJ_per_mol": -1016.8, "B3LYP-D4_zero_point_energy_kJ_per_mol": 282.8, "symmetry_number": 2, "searched": {"relaxations by the learned potential": 396, "constitutions ranked by DFT": 11, "forms that DFT began to relax": 14}, "B3LYP-D4_harmonic_wavenumbers_cm⁻¹": "82 112 147 151 165 171 187 206 224 232 248 260 272 355 379 419 459 483 509 603 605 673 685 859 881 913 957 1597 1612 1620 1646 3653 3657 3663 3667 3720 3729 3734 3747", "B3LYP-D4_atoms_Å": "Ir 0.000 0.000 0.000; Cl 1.422 0.618 -1.650; Cl 1.599 -0.847 1.360; O -0.231 -1.826 -0.914; O -1.432 -0.512 1.410; O 0.150 1.879 0.826; O -1.621 0.715 -1.069; H -1.154 -2.148 -0.916; H 0.309 -2.545 -0.531; H -2.042 -1.228 1.145; H -1.979 0.229 1.738; H -0.203 1.950 1.735; H 1.040 2.282 0.840; H -1.674 1.682 -1.197; H -1.839 0.280 -1.916", "its_clusters_with_outer_waters": [{"hydrogen_bonds_given_to_the_outer_waters": 8, "hydrogen_bonds_taken_from_them": 0, "ωB97M-V_charge_on_them_e": 0.93, "B3LYP-D4_bonds_to_the_centre_Å": {"Cl": [2.299, 2.32], "H₂O": [2.018, 2.027, 2.046, 2.058]}, "ωB97M-V_chemical_potential_less_that_with_no_outer_waters_kJ_per_mol": -119.3}], "the_first_cluster's_B3LYP-D4_atoms_Å": "Ir 0.000 0.000 0.000; Cl 2.095 -0.180 -0.979; Cl 0.843 -0.295 2.118; O -0.244 -2.024 -0.173; O -1.878 0.175 0.825; O 0.252 2.004 0.172; O -0.872 0.188 -1.810; H -1.120 -2.317 0.215; H -0.183 -2.402 -1.119; H -2.338 -0.707 0.910; H -2.501 0.865 0.402; H -0.453 2.497 0.717; H 0.378 2.515 -0.692; H -1.331 1.072 -2.048; H -0.352 -0.151 -2.615; O 0.429 -0.681 -3.876; H 1.378 -0.533 -3.733; H 0.176 -0.068 -4.616; O -1.989 2.409 -2.440; H -2.268 2.412 -3.386; H -1.198 2.993 -2.365; O -3.356 2.045 -0.124; H -4.330 1.877 -0.178; H -3.028 2.245 -1.031; O -0.055 -3.052 -2.539; H -0.869 -3.515 -2.793; H 0.040 -2.313 -3.180; O -1.561 3.272 1.516; H -2.362 3.012 1.003; H -1.484 4.234 1.417; O -6.030 1.524 -0.143; H -6.269 0.747 -0.673; H -6.584 2.239 -0.494; O -2.586 -2.362 0.997; H -3.344 -2.766 0.548; H -2.546 -2.749 1.913; O 0.471 3.442 -1.996; H 1.001 3.100 -2.771; H 0.767 4.351 -1.835; O -0.190 1.237 -5.661; H -1.097 1.609 -5.541; H -0.066 1.123 -6.615; O 1.768 2.484 -4.125; H 2.359 1.759 -3.870; H 1.096 2.068 -4.713; O -2.677 2.274 -5.105; H -3.422 1.681 -5.294; H -2.902 3.111 -5.544; O -2.307 -3.291 3.500; H -2.104 -4.239 3.555; H -3.085 -3.174 4.070"}, {"species": "[IrCl₂(H₂O)₄]⁺", "spin": "singlet", "spins_tried": ["singlet"], "coordination_number": 6, "shape": "octahedral", "opposite_each_other": ["Cl and Cl", "H₂O and H₂O", "H₂O and H₂O"], "bonds_to_the_centre": [{"donor": "Cl", "B3LYP-D4_lengths_Å": [2.376, 2.377], "ωB97M-V_bond_orders": [0.48, 0.47]}, {"donor": "H₂O", "B3LYP-D4_lengths_Å": [2.069, 2.069, 2.072, 2.072], "ωB97M-V_bond_orders": [0.38, 0.38, 0.38, 0.38]}], "ωB97M-V_charges_e": {"Ir": 1.2, "Cl, on average": -0.58, "H₂O, on average": 0.24}, "most_positive_proton": {"on": "O", "ωB97M-V_charge_e": 0.452, "B3LYP-D4_bond_length_Å": 0.975}, "ωB97M-V_levels_eV": {"highest filled": -9.437, "lowest empty": 0.162}, "ωB97M-V_dipole_D": 4.62, "ωB97M-V_SMD_solvation_energy_kJ_per_mol": -371.0, "B3LYP-D4_zero_point_energy_kJ_per_mol": 280.0, "symmetry_number": 8, "searched": {"relaxations by the learned potential": 264, "constitutions ranked by DFT": 9, "forms that DFT began to relax": 8}, "B3LYP-D4_harmonic_wavenumbers_cm⁻¹": "101 111 125 136 145 154 162 164 185 204 210 216 228 310 313 453 456 483 498 652 666 673 677 815 835 844 869 1590 1594 1606 1618 3678 3678 3682 3685 3746 3748 3748 3750", "B3LYP-D4_atoms_Å": "Ir 0.000 0.000 0.000; Cl 1.036 1.539 1.485; Cl -1.048 -1.540 -1.478; O 1.562 -1.333 0.270; O -1.511 1.376 -0.326; O -1.014 -0.882 1.574; O 1.078 0.826 -1.565; H -2.408 0.996 -0.289; H 1.500 -2.099 -0.333; H 0.519 1.279 -2.224; H -1.666 -1.539 1.267; H 1.593 -1.710 1.169; H -1.500 2.104 0.324; H 1.708 1.502 -1.250; H -1.513 -0.247 2.121", "its_clusters_with_outer_waters": [{"hydrogen_bonds_given_to_the_outer_waters": 8, "hydrogen_bonds_taken_from_them": 5, "ωB97M-V_charge_on_them_e": 0.56, "B3LYP-D4_bonds_to_the_centre_Å": {"Cl": [2.384, 2.394], "H₂O": [2.067, 2.074, 2.077, 2.077]}, "ωB97M-V_chemical_potential_less_that_with_no_outer_waters_kJ_per_mol": -46.7}], "the_first_cluster's_B3LYP-D4_atoms_Å": "Ir 0.000 0.000 0.000; Cl 1.180 1.813 1.004; Cl -1.190 -1.807 -1.025; O 1.662 -1.180 0.344; O -1.615 1.237 -0.421; O -0.839 -0.419 1.854; O 0.864 0.357 -1.851; H -2.513 0.768 -0.313; H 1.564 -2.138 0.080; H 0.299 0.970 -2.401; H -1.755 -0.827 1.817; H 2.023 -1.174 1.280; H -1.680 2.021 0.198; H 1.768 0.776 -1.771; H -0.949 0.386 2.444; O -3.961 0.187 -0.022; H -3.802 -0.510 0.650; H -4.369 0.942 0.467; O -0.962 1.891 -3.033; H -0.733 2.824 -3.162; H -1.405 1.850 -2.157; O -1.437 1.606 3.432; H -0.895 1.821 4.206; H -2.330 1.333 3.770; O -3.966 0.851 4.036; H -4.056 0.030 4.546; H -4.342 0.642 3.165; O -4.786 2.527 1.172; H -5.190 2.546 2.052; H -3.872 2.873 1.298; O 3.261 1.432 -1.375; H 2.957 1.793 -0.518; H 3.494 2.210 -1.906; O -3.198 -1.653 1.934; H -2.814 -2.562 1.855; H -3.567 -1.588 2.829; O -1.638 -3.868 1.512; H -0.941 -3.584 2.143; H -1.380 -3.441 0.673; O 2.637 -1.380 2.795; H 1.858 -1.861 3.163; H 2.674 -0.544 3.285; O -2.095 3.175 1.332; H -1.760 2.759 2.165; H -1.678 4.048 1.272; O 0.209 -2.580 3.264; H -0.145 -2.602 4.166; H -0.163 -1.764 2.858; O 1.390 -3.694 -0.513; H 1.202 -4.333 0.193; H 0.532 -3.558 -0.955"}], "run_times": ["a search by a learned potential (OrbMol-v2, with a cheap continuum), with single points by B3LYP-D4 in C-PCM water in PySCF, 3 runs (3 to 18 atoms): 18 to 118 s each on 8 vCPUs (AMD EPYC).", "relaxation of the likeliest forms by B3LYP-D4 in C-PCM water, in PySCF, 4 runs (15 to 18 atoms): 92 to 1,064 s each on 8 vCPUs (AMD EPYC).", "a search by a learned potential (OrbMol-v2, with a cheap continuum), with single points and forces by B3LYP-D4 in C-PCM water in PySCF, 3 runs (15 to 18 atoms): 139 to 240 s each on 8 vCPUs (AMD EPYC, Intel Xeon).", "relaxation of the likeliest forms by B3LYP-D4 in C-PCM water, in PySCF (3 atoms): 17 s on 4 vCPUs (AMD EPYC).", "vibrations by B3LYP-D4 in C-PCM water, in PySCF, 2 runs (2 to 3 atoms): 5 to 7 s each on 4 vCPUs (AMD EPYC).", "def2-TZVPD single points in PySCF, in four functionals in SMD water, and in ωB97M-V also in C-PCM and a vacuum, 9 runs (2 to 15 atoms): 5 to 702 s each on 4 vCPUs (AMD EPYC, Intel Xeon).", "vibrations by B3LYP-D4 in C-PCM water, in PySCF, 2 runs (15 atoms): 173 to 278 s each on 16 vCPUs (AMD EPYC).", "a search of outer waters by a learned potential (OrbMol-v2, with a cheap continuum), 2 runs (51 atoms): 1,032 to 1,037 s each on 32 vCPUs (AMD EPYC).", "relaxation with outer waters by B3LYP-D4 in C-PCM water, in PySCF, 2 runs (51 atoms): 1,189 to 2,045 s each on 16 vCPUs (AMD EPYC, Intel Xeon).", "vibrations with outer waters by B3LYP-D4 in C-PCM water, in PySCF, 5 runs (51 atoms): 1,533 to 2,014 s each on 32 vCPUs (AMD EPYC, Intel Xeon).", "def2-TZVPD single points in PySCF, in three functionals in SMD water, 2 runs (51 atoms): 1,220 to 1,446 s each on 16 vCPUs (AMD EPYC, Intel Xeon).", "relaxation by B3LYP-D4 in C-PCM water, in PySCF (2 atoms): 17 s on 4 vCPUs (AMD EPYC)."]}